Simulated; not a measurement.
{"formula": "AgBO2", "space_group": "Cc", "property": "Seebeck coefficient against doping and temperature", "of": {"carriers": "electrons"}, "method": {"name": "Boltzmann equation at a constant relaxation time, on r²SCAN's bands with spin–orbit coupling", "program": "The DFT code and BoltzTraP2 26.3.1"}, "notes": ["BoltzTraP2 interpolated the bands from 274 k-points that symmetry leaves distinct, and misses further points near the edges by about 1 meV.", "Each mass is that of one parabolic band with as many electrons and the same conductivity or Seebeck coefficient.", "The values without an axis are for grains of all orientations side by side. In so low a symmetry the axes are the conductivity's principal ones, which are found anew at each doping and temperature.", "While one sign of carrier conducts, the coefficient depends on how the relaxation time changes with energy, and not on its length. The second set of values has scattering in proportion to the density of states, which in doped crystals missed measurements by more, nearly always falling short, and sometimes had the wrong sign.", "The highest power factor is sought among the dopings of 10¹⁷ to 10²¹ per cm³ that give the coefficient the carriers' own sign, and leave the Fermi level within 0.5 eV of the gap.", "Doping only moves the Fermi level in the static crystal's bands, which is crude at 10²¹ per cm³. Phonon drag and polarons are left out, and whether the crystal can be so doped or so heated isn't calculated.", "The remaining notes are on the crystal's structure and ground state.", "r²SCAN puts Cu's and Ag's filled d levels too high, so such a compound's gap is typically 0.8 to 1.5 eV too narrow, and can close."], "caution": "Some of these results are doubtful; see the notes after them.", "structure": {"cell": {"a": 4.263, "b": 12.31, "c": 4.413, "beta": 99.51}, "sites": [["Ag", "4a", 0, 0.2405, 0], ["B", "4a", 0.1445, 0.0493, 0.6115], ["O", "4a", 0.0832, 0.0366, 0.2938], ["O", "4a", 0.2612, 0.1445, 0.7315]], "relaxed_in": "r²SCAN", "starting_structure": "a calculated one from the Open Quantum Materials Database"}, "values": {"net_doping_per_cm3": [1e+18, 1e+19, 1e+20, 1e+21], "seebeck_coefficient_microvolt_per_K": {"300 K": [-478, -283, -112, -27], "600 K": [-568, -371, -183, -53], "900 K": [-621, -423, -231, -78]}, "seebeck_coefficient_with_scattering_by_density_of_states_microvolt_per_K": {"300 K": [-428, -237, -80, -14], "600 K": [-520, -323, -142, -28], "900 K": [-571, -374, -185, -43]}, "seebeck_coefficient_by_axis_microvolt_per_K": {"best conducting": {"300 K": [-478, -282, -112, -27], "600 K": [-568, -370, -183, -54], "900 K": [-621, -423, -231, -80]}, "second": {"300 K": [-478, -283, -112, -26], "600 K": [-568, -371, -184, -51], "900 K": [-620, -423, -230, -73]}, "third": {"300 K": [-477, -282, -111, -27], "600 K": [-567, -370, -182, -54], "900 K": [-620, -422, -230, -80]}}, "conductivity_over_relaxation_time_1e18_per_ohm_m_s": {"300 K": [0.033, 0.33, 3.2, 29], "600 K": [0.032, 0.32, 3.2, 29], "900 K": [0.031, 0.31, 3.1, 28]}, "conductivity_over_relaxation_time_by_axis_1e18_per_ohm_m_s": {"best conducting": {"300 K": [0.043, 0.43, 4.3, 39], "600 K": [0.043, 0.42, 4.2, 38], "900 K": [0.042, 0.41, 4.1, 38]}, "second": {"300 K": [0.033, 0.33, 3.3, 29], "600 K": [0.032, 0.32, 3.2, 29], "900 K": [0.032, 0.32, 3.1, 28]}, "third": {"300 K": [0.022, 0.22, 2.1, 19], "600 K": [0.021, 0.21, 2.1, 19], "900 K": [0.02, 0.2, 2.0, 18]}}, "undoped_seebeck_coefficient_microvolt_per_K": {"900 K": -210}, "undoped_seebeck_coefficient_with_scattering_by_density_of_states_microvolt_per_K": {"900 K": -654}, "undoped_seebeck_coefficient_by_axis_microvolt_per_K": {"best conducting": {"900 K": 422}, "second": {"900 K": -410}, "third": {"900 K": -1057}}, "undoped_conductivity_over_relaxation_time_1e18_per_ohm_m_s": {"900 K": 0.0002}, "undoped_conductivity_over_relaxation_time_by_axis_1e18_per_ohm_m_s": {"best conducting": {"900 K": 0.00025}, "second": {"900 K": 0.00023}, "third": {"900 K": 0.00013}}, "undoped_carriers_of_each_sign_per_cm3": {"900 K": 4000000000000000.0}, "fermi_level_above_the_conduction_band_bottom_eV": {"300 K": [-0.08, -0.01, 0.08, 0.39], "600 K": [-0.21, -0.09, 0.06, 0.38], "900 K": [-0.37, -0.18, 0.01, 0.37]}, "conductivity_mass_in_electron_masses": {"300 K": [0.86, 0.86, 0.88, 0.98], "600 K": [0.88, 0.88, 0.89, 0.99], "900 K": [0.9, 0.9, 0.91, 1.0]}, "seebeck_mass_in_electron_masses": {"300 K": [0.89, 0.89, 0.89, 0.9], "600 K": [0.89, 0.89, 0.89, 0.9], "900 K": [0.89, 0.89, 0.9, 0.9]}, "highest_power_factor_over_relaxation_time_1e10_W_per_m_K2_s": {"300 K": 4.1, "600 K": 11, "900 K": 20}, "doping_at_that_power_factor_per_cm3": {"300 K": 8e+19, "600 K": 2e+20, "900 K": 4e+20}, "seebeck_coefficient_at_that_power_factor_microvolt_per_K": {"300 K": -129, "600 K": -135, "900 K": -137}, "gap_of_these_bands_eV": 1.68}, "ground_state": {"method": "r²SCAN", "program": "dft", "energy_above_hull_meV_per_atom": 63, "magnetic_order": "none"}, "notes_on_the_results": {"notes": ["The bands have a gap of 1.68 eV, against a gap of 1.69 eV without spin–orbit coupling.", "Within 0.3 eV of their bottom, the conduction bands have minima at Γ (one valley).", "The undoped values hang on the gap, and the coefficient above all on the assumption that electrons and holes have the same relaxation time. At 900 K they hold only for a perfect crystal, since a real one's defects can outnumber so few carriers. At 900 K the coefficient can be tens of μV/K off, since the sums count no state over 18 kT from the Fermi level. At 300 and 600 K the gap is too wide for the sums to give them.", "The remaining notes are on the crystal's structure and ground state.", "Another structure of this formula, one from the Materials Project in space group Pbcn, lies 63 meV per atom below the crystal."], "on_the_method": {"known_error": "In our only tests with gaps over 1 eV in r²SCAN, on three oxides and TiCoSb, whose gaps reach 2.2 eV, it fell short of all 14 measured coefficients, typically by a third."}}, "run_times": {"this_property": ["r²SCAN+SOC single point with band energies, 3 runs (8 atoms, 80 k-points): from 14 s (bands at 66 k-points) to 22 s (bands at 134 k-points) on 16 vCPUs (AMD EPYC), summing to 52 s.", "BoltzTraP2, band interpolation and Boltzmann transport (8 atoms, 6 bands, 274 irreducible k-points): 6 s on 4 vCPUs (AMD EPYC).", "BoltzTraP2, band interpolation and search for valleys (8 atoms, 6 bands, 274 irreducible k-points): 4 s on 4 vCPUs (AMD EPYC).", "Together these used 15 vCPU-minutes."]}}